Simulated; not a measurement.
{"film": "PtSi", "face": "PtSi(011)", "precursor": "PtCl2(CO)2", "co_reactants": ["SiCl4", "H2"], "about": "A calculated cycle of thermal atomic layer deposition (ALD), in growth on one face of the film itself, so it says nothing of nucleation on another material. Its values are calculated, and use a measurement only where they say so. The precursor and the process may never have been tried, and volatility wasn't calculated. * marks an adsorbed species, (g) a gas and (s) a solid. Formulas show which atoms are joined, and no multiple bonds.", "caveat": "In rev-vdW-DF2's tests of this slab with Cl, CO and an adatom, a finer k-mesh than the energies' moved an energy of adsorption by up to 0.02 eV (1.4%), and more held layers by 0.11 eV (9.7%), where the percentages are of those energies' mean size.", "series": ["Thermal ALD on PtSi(011) with SiCl4 and then H2, in which the metal's precursor changes", "Thermal ALD on PtSi(011) from PtCl2(CO)2, in which the co-reactant changes", "Thermal ALD from PtCl2(CO)2 and SiCl4 and then H2, in which the film or its face changes"], "conditions": "PtCl2(CO)2 at 10 Pa for 2 s, then SiCl4 at 100 Pa for 10 s, then H2 at 100 Pa for 10 s, each followed by 5 s in vacuum.", "method": {"slab": "The slab was cut from the crystal at rev-vdW-DF2's lattice (a = 5.657, b = 3.626, c = 5.967 Å), and is 8.2 Å thick, with its lowest 50% of atoms held and Si outermost. In rev-vdW-DF2 it had the lowest surface energy of 37 endings of 9 low-index faces that aren't polar, each in its smallest cell, at chemical potentials midway between those of the film's equilibria with its two neighbouring solids.", "dft": "Plane-wave PAW DFT in our DFT code. Each adsorbed fragment and each step was calculated alone on a slab about 11 to 14 Å wide. Learned potentials proposed poses and paths, and rev-vdW-DF2 gave the structures and the adsorbates' harmonic vibrations. r²SCAN+rVV10, optB88-vdW and RPBE are single points on those. optB88-vdW is close kin to rev-vdW-DF2, so their agreement shows little. RPBE has no dispersion, and can leave a molecule unbound on those structures, which acts as a false barrier to its landing, so its kinetics means little for bulky precursors.", "network": "The steps were listed by rule: the loss of each ligand, the scissions of small fragments, chosen transfers of H and of ligands, and the ways to volatile products. A step outside that list may be faster. A metal complex or silane that any of our cycles doses is taken only in the pose in which it lands, even where a step makes it on the face. Some have a form that is lower by 0.2 to about 2 eV, so such a step can be far too slow. No step here joins C* to C2*, which can matter. ", "rates": "Harmonic transition-state theory, on the adsorbates' own modes less a saddle's lowest, with those under 50 cm⁻¹ raised to that, and ideal gases with their full entropy. There's no tunnelling, and equivalent paths count once. Diffusion and a molecule's landing in its adsorbed state are assumed to have no barrier. An atom joins or leaves a solid, with no barrier, as a bare adatom. On a flat face a lone one usually lies well above the solid, so the last ligand may leave more easily at a real step or island. A metal atom can also do so with one of the face's O, as at a kink, and in a further run with one halogen. Either can give etching, which may or may not be real. Where DFT's layers of a compound film's own elements, or of Al or Zn, gather into islands, atoms also pass straight between those and the solids, which can speed etching as well as growth, though a step's values are a lone adatom's. Other atoms first have to leave theirs.", "simulation": "Our own mean-field rate equations, with 15 sites a nm² and nothing fitted to measurements, ran from the clean face for up to 100 cycles. Residues can go on building up for thousands, so even a growth that isn't marked as still changing may later fall, or stop. By-products never return, one with a metal, Si or B but no C or H leaves no faster than its vapour pressure in that functional allows (where it isn't also a reactant, and the calculated solids and 100 Pa of O2 can make it up; RPBE's is often many powers of ten above the others', and can give false etching), and the face keeps its structure. In a cycle, residues stay on top and block the face, and a solid that their chemical potentials favour is only noted. The precursor was also run by itself, on the steps that all its cycles on this face share, and once more with its metal's carbides, nitrides, oxides and phosphides free to grow and one atomic layer of the film within reach. Any carbon of its own can also become graphite, with no barrier, in a third such run, and in no other. In those three its own O, and its N except on a nitride, are crowded as its other fragments are. No other solid has a surface of its own, so the model can miss the growth of an oxide that ends a real window. The cycles ended sooner only where they repeated exactly, or were very slow to integrate. Any others are marked as still changing if their deposit varied by over 5% plus 0.005 atoms a nm² in the last 30, unless they swing. A swing's mean can depend on the time steps. The metal and each calculated compound of the film's two elements can grow, with no barrier to nucleation or to mixing, though a bare metal atom reaches a compound only through its pure solid, and one atomic layer of the earlier film can react in each cycle, or in the whole of a reactant's run by itself. Many windows rest on that depth. Pt2Si3 is left out, as it's unstable to PtSi and Si at 300 °C in all four functionals. Si or B that nothing takes up stays adsorbed, so its dose limits itself by assumption. Bare foreign adatoms that are under 1e-20 a site name no solid, unless the face also holds islands of them, or bare carbon chains. A gas whose solids weren't calculated is assumed to have another halide's vapour pressure: PtCl2 takes PtI2's. In rev-vdW-DF2 at 300 °C, 37 pairs of one metal's like chlorides, bromides and iodides, of which at least one was under 100 Pa, differed by a mean 0.8 powers of ten (6% of the free energy of vaporisation), and Mo's and Rh's fluorides by up to 4.", "crowding": "A fragment's binding weakens as in DFT's layers of it, or of one with the same two or more atoms other than H, and steeply beyond the densest, which a small cell can make too sharp for a large ligand. Any other, and NH3, is raised by the layer's spreading pressure times its van der Waals footprint, and if it's volatile by at most its binding. Any attraction in DFT's layers is left out, unless single atoms gather into islands. A gas with a calculated vapour pressure counts as volatile above 1e-4 Pa, a sharp switch that can itself start or stop the growth. Only this cycle's own layers lend their curves, so another cycle on this face may crowd the same fragment differently. A molecule that may lie on top of the layer takes almost no room, so one that evaporates slowly can pile up past a layer. A metal complex's saddle is raised as its reactants are, and any other by the mean of its two sides. There are no hydrogen bonds between unlike species, so NH3 and H2O are hindered too much. In 5678 of our rev-vdW-DF2 calculations of a fragment or a saddle in a layer of another, made after this rule was chosen, the mean rise was 0.52 eV, and 0.80 eV by this rule, whose mean error was 0.50 eV (77% of the rises' mean size). 40% of those layers were of O, CO, Cl or F, and 75% on pure metals. A full layer can jam, since a step's products need their whole size in it, which can give a false lack of growth. Growth can be very sensitive to those sizes: making one residue 7% smaller cut one cycle's a hundredfold, and giving fragments that differ only in H their own sizes, in place of one, moved some onsets by over 200 K, in several functionals alike. The model also assumes that H crowds only H, that bare metal atoms crowd only each other, that a co-reactant's own O, N, halogen, Si, B, Al or Zn species crowd only each other (but for O beside a halide or oxide precursor), and that all the rest crowd each other. In DFT's layers those groups do crowd each other. The assumption stands in for a real layer's defects and for reactions on top of it, so the groups' amounts can add up to more than a real face holds. One further run has a single group."}, "checks_against_measurements": ["This model missed our pass mark against published processes (70% of each outcome right, and temperatures within 50 K, better than guessing their median and 75% in order). So did an earlier version, whose cases guided its changes. It ran at its own doses, on flat faces, and is fitted to no case, but wasn't built blind to any. Growth counted, self-limited or not, at any temperature that the paper tried, unless one foreign solid stayed favoured. The figures are rev-vdW-DF2's. Its new cases are too few for a pass. Of 6 processes that grew the metal, it grew it in 3, but all of those are just old cases with one more dose. In 6 that grew an oxide or a nitride, it grew no metal, but nothing else either. For 7 precursors, its temperatures of decomposition were a mean 219 K from the published ones (42% of the absolute temperature; +162 K with its sign), or 120 K (23%; +40 K) if their carbon can become graphite, against 85 K for guessing their median. Many of the published ones are only upper bounds, and one is disputed. On the old cases, which are no test of the changes, it grew the metal in 19 of the 24 that did (RPBE in 4, and rev-vdW-DF2 in 2 if every adsorbate crowds every other), and wrongly in 3 of the 11 that didn't. It was off by 78 K (16%; +58 K) in 18 lowest reported temperatures of growth, against 47 K for guessing, and by 267 K (50%; +255 K) in 8 of decomposition, or 126 K (24%; +37 K) with graphite, against 86 K. Temperatures outside 50 to 650 °C count as those ends, and without graphite 9 of the 15 precursors didn't decompose below 650 °C. Most of the processes that grew the metal burn the ligands of Ru, Rh or Ir, and none confirms the model's growth from a chloride, or of a silicide or an aluminide.", "Against the tabulated enthalpies of 26 whole reactions of 12 precursors (halides, carbonyls and RuO₄), for each molecule of precursor, the mean absolute error was 1.57 eV (47% of the mean size) in rev-vdW-DF2, 1.59 (47%) in r²SCAN+rVV10, 1.94 (57%) in optB88-vdW and 1.76 (52%) in RPBE. Every one was too far uphill in every method, so the methods' spread doesn't show this error. VASP repeated three of them in all but RPBE, and was a further 0.05 to 0.36 eV uphill (2% to 13% of the error). In rev-vdW-DF2, 93 differences between them of over 0.3 eV (5.1 on average) were 15% off, and 95% had the right sign. So rev-vdW-DF2 missed our pass mark (0.5 eV and 15%). For 3 that burn two precursors' ligands, the mean absolute error was 5.53 eV (8.9% of the mean size) in rev-vdW-DF2, 4.46 (7.1%) in r²SCAN+rVV10, 5.67 (9.1%) in optB88-vdW and 4.88 (7.8%) in RPBE. So rev-vdW-DF2 missed our pass mark (the same).", "Against 15 barriers of small molecules on Ru, Rh, Ir and NiAl, derived from measurements (three are those of functionals that match molecular beams, one of them RPBE), the mean absolute error was 0.41 eV (46% of the mean size) in rev-vdW-DF2, 0.50 (55%) in r²SCAN+rVV10, 0.35 (39%) in optB88-vdW and 0.16 (18%) in RPBE. On average rev-vdW-DF2 put the 7 from the gas 0.56 eV (77%) too low, the 5 splittings on the surface 0.29 eV (31%) too low and the 3 recombinations 0.28 eV (22%) too high. In rev-vdW-DF2, 29 differences between them of over 0.2 eV (0.87 on average) were 58% off, and 86% had the right sign. So rev-vdW-DF2 missed our pass mark (0.2 eV and 25%, with differences under 50% off and 85% right in sign). RPBE met it. Trends between faces are barely tested. No measured case had a halogen, a precursor or a large ligand, or was on Mo or a silicide.", "Against 9 binding energies of H, O and small molecules on Ru, Rh and Ir, derived from measurements, the mean absolute error was 0.33 eV (29% of the mean size) in rev-vdW-DF2, 0.49 (43%) in r²SCAN+rVV10, 0.33 (29%) in optB88-vdW and 0.29 (25%) in RPBE. In rev-vdW-DF2, all of them were too strong. RPBE's error is mostly that of NH₃ and two alkanes, which it binds too weakly or not at all. In rev-vdW-DF2, 7 differences between them of over 0.2 eV (0.61 on average) were 25% off, and 100% had the right sign. So rev-vdW-DF2 missed our pass mark (0.2 eV and 25%, with differences under 50% off and 85% right in sign). Trends between faces are barely tested. No measured case had a halogen, a precursor or a large ligand, or was on Mo or a compound."], "this_network": {"fragments": 59, "steps": {"with a saddle": 87, "with no saddle on their lowest proposed path": 4, "with an estimated top": 3, "dropped, since a fragment of theirs falls apart by itself": 2}, "layers": 16}, "how_steps_are_given": "Each functional's list is the reaction energy and the barrier (electronic, in eV), and log10 of the rate constant per second at 200, 300 and 400 °C. All are for the bare face, and count from reactants that lie apart, so crowding changes them. A rate is the constant times each reactant's coverage, and a landing's is for one site at its dose's pressure. The bonds and the prefactor are rev-vdW-DF2's, and the prefactor goes with the electronic barrier at 300 °C. The lists of fastest steps rank only scissions, chosen transfers and desorption, and not additions or most other reverse steps, which may be faster.", "cycle": {"simulation": "rev-vdW-DF2's at 350 °C", "outcome": "self-limited growth, off the film's composition", "its last cycle's balance for each Pt atom, to two figures, without traces but with side reactions, which an endless supply of gas can make huge": "PtCl2(CO)2(g) + H2(g) → 0.016 Pt2Si(s) + 0.96 Pt(s) + 2 CO(g) + 2.1 HCl(g)", "route": "One closed route along that cycle's net flows, for one unit of Pt. Others run beside it, so its net reaction needn't be the balance. On balance this route takes up no SiCl4.", "net": {"reaction": "PtCl2(CO)2(g) + H2(g) → Pt(s) + 2 CO(g) + 2 HCl(g)", "electronic energy, and free energy at 200, 300 and 400 °C with each gas at 1 bar, in eV": {"rev-vdW-DF2": [1.13, -0.3, -0.59, -0.86], "r²SCAN+rVV10": [1.17, -0.27, -0.55, -0.82], "optB88-vdW": [1.16, -0.28, -0.56, -0.83], "RPBE": [1.24, -0.2, -0.48, -0.75]}, "agreement": "The functionals agree on the sign at 300 °C, where they differ by up to 0.11 eV, or 20% of its mean size.", "by_other_methods": {"about": "Enthalpy at 298 K, partly from measurement. The gases and the solid's free atoms are in each method, in Gaussians, with rev-vdW-DF2's vibrations. The atoms condense by their elements' measured enthalpies of sublimation (CRC Handbook, 2000), and a compound forms from its elements in rev-vdW-DF2. It has no spin–orbit coupling, whose lowering of a heavy atom would put deposition further downhill. No rate or simulation uses it. Against the tabulated enthalpies of 12 reductions of gaseous halides and oxides by H₂, the mean absolute error was 0.46 eV (20% of the mean size) in ωB97M-V, 0.55 (23%) in ωB97M(2) and 0.35 (15%) in CCSD(T). So ωB97M-V missed our pass mark (0.5 eV and 15%). On the 26 reactions by which the slabs' methods were checked, the mean absolute error was 0.72 eV (21% of the mean size) in ωB97M-V, 0.85 (25%) in ωB97M(2) and 0.32 (9.4%) in CCSD(T). On the 3 that burn ligands, the mean absolute error was 1.68 eV (2.7% of the mean size) in ωB97M-V, 1.68 (2.7%) in ωB97M(2) and 0.32 (2.1%) in CCSD(T) (on the 1 that gave a value). No scored case had Rh or Ir.", "enthalpy_at_25_°C_eV": {"CCSD(T)": 0.2, "ωB97M-V": -0.1, "ωB97M(2)": 0.4}}}, "doses": [{"dose": "PtCl2(CO)2", "sum": "PtCl2(CO)2(g) + 2 H* → Pt(s) + 2 CO(g) + 2 HCl(g)", "steps": [{"step": "PtCl2(CO)2(g) → PtCl2(CO)2*", "rev-vdW-DF2": [-1.77, 0.0, 3.7, 3.6, 3.6], "r²SCAN+rVV10": [-2.07, 0.0, 3.7, 3.6, 3.6], "optB88-vdW": [-1.81, 0.0, 3.7, 3.6, 3.6], "RPBE": [-0.18, 0.0, 1.0, 0.9, 0.8]}, {"step": "PtCl2(CO)2* → Pt(CO)2* + 2 Cl*, with no saddle by assumption", "note": "Many starts of PtCl2(CO)2* fell apart as they relaxed on the learned potential PET-MAD, so the simulation lets it split and rejoin with no saddle, beside any path that has one. DFT didn't test that.", "reaction_energy_eV": {"rev-vdW-DF2": -2.69, "r²SCAN+rVV10": -3.08, "optB88-vdW": -2.63, "RPBE": -3.33}}, {"step": "Pt(CO)2* → Pt(CO)* + CO*", "rev-vdW-DF2": [0.31, 0.62, 5.8, 6.9, 7.7], "r²SCAN+rVV10": [0.28, 0.75, 4.4, 5.8, 6.7], "optB88-vdW": [0.3, 0.6, 6.0, 7.1, 7.9], "RPBE": [0.2, 0.75, 4.4, 5.8, 6.7], "bonds_at_the_saddle": "Pt–C 2.75 Å", "log10_prefactor": 12.4}, {"step": "Pt(CO)* → Pt* + CO*", "rev-vdW-DF2": [1.42, 1.52, -3.3, -0.5, 1.4], "r²SCAN+rVV10": [1.51, 1.63, -4.5, -1.5, 0.6], "optB88-vdW": [1.4, 1.51, -3.3, -0.5, 1.4], "RPBE": [1.72, 1.84, -6.7, -3.4, -1.0], "bonds_at_the_saddle": "Pt–C 2.82 Å", "log10_prefactor": 12.8}, {"step": "CO* → CO(g)", "times": "2", "rev-vdW-DF2": [0.64, 0.64, 9.2, 10.2, 10.9], "r²SCAN+rVV10": [0.78, 0.78, 7.7, 9.0, 9.9], "optB88-vdW": [0.61, 0.61, 9.5, 10.5, 11.1], "RPBE": [0.34, 0.34, 12.4, 12.8, 13.1], "log10_prefactor": 15.9}, {"step": "Cl* + H* → HCl*", "times": "2", "rev-vdW-DF2": [1.94, 2.08, -8.4, -4.6, -2.0], "r²SCAN+rVV10": [2.29, 2.4, -11.8, -7.4, -4.4], "optB88-vdW": [1.94, 2.12, -8.8, -5.0, -2.3], "RPBE": [1.93, 2.08, -8.4, -4.6, -2.0], "bonds_at_the_saddle": "Cl–H 1.43 Å", "log10_prefactor": 13.7}, {"step": "HCl* → HCl(g)", "times": "2", "rev-vdW-DF2": [0.24, 0.24, 11.8, 12.1, 12.3], "r²SCAN+rVV10": [0.26, 0.26, 11.6, 11.9, 12.1], "optB88-vdW": [0.28, 0.28, 11.3, 11.7, 12.0], "RPBE": [-0.05, 0.0, 13.0, 13.1, 13.1], "log10_prefactor": 14.2}, {"step": "Pt* → Pt(s)", "reaction_energy_eV": {"rev-vdW-DF2": -0.51, "r²SCAN+rVV10": -0.51, "optB88-vdW": -0.49, "RPBE": -0.42}}]}, {"dose": "H2", "sum": "H2(g) → 2 H*", "steps": [{"step": "H2(g) → H2*", "rev-vdW-DF2": [-0.05, 0.0, 5.8, 5.7, 5.7], "r²SCAN+rVV10": [-0.05, 0.0, 5.8, 5.7, 5.7], "optB88-vdW": [-0.07, 0.0, 5.8, 5.7, 5.7], "RPBE": [0.01, 0.01, 5.8, 5.7, 5.7]}, {"step": "H2* → 2 H*", "rev-vdW-DF2": [-1.23, 0.43, 6.1, 6.7, 7.1], "r²SCAN+rVV10": [-1.59, 0.31, 7.4, 7.8, 8.0], "optB88-vdW": [-1.2, 0.5, 5.3, 6.1, 6.6], "RPBE": [-1.2, 0.5, 5.4, 6.1, 6.6], "bonds_at_the_saddle": "H–H 0.98 Å", "log10_prefactor": 10.5}]}]}, "competing_reactions": {"fastest_steps_of_each_reactant_and_ligand": {"PtCl2(CO)2*": [{"step": "PtCl2(CO)2* → PtCl(CO)2* + Cl*", "note": "Its lowest proposed path had no saddle. Any further barrier is the height of a pose on that path over the lowest one.", "rev-vdW-DF2": [-1.25, 0.0, 13.0, 13.1, 13.1], "r²SCAN+rVV10": [-1.48, 0.0, 13.0, 13.1, 13.1], "optB88-vdW": [-1.25, 0.0, 13.0, 13.1, 13.1], "RPBE": [-1.7, 0.0, 13.0, 13.1, 13.1], "log10_prefactor": 13.1}, {"step": "PtCl2(CO)2* → Pt(CO)2* + 2 Cl*, with no saddle by assumption", "values": "as above"}, {"step": "PtCl2(CO)2* → PtCl2(CO)* + CO*", "note": "Its top isn't a converged saddle, but is held where a learned potential's was.", "rev-vdW-DF2": [-0.44, 11.3, 11.6, 11.8], "r²SCAN+rVV10": [-0.62, 0.07, 12.2, 12.3, 12.4], "optB88-vdW": [-0.46, 0.09, 11.9, 12.1, 12.2], "RPBE": [-1.12, 0.0, 13.0, 13.1, 13.1], "log10_prefactor": 12.9}, {"step": "PtCl2(CO)2* → PtCl2(CO)2(g)", "rev-vdW-DF2": [1.77, 1.77, -1.2, 1.9, 4.1], "r²SCAN+rVV10": [2.07, 2.07, -4.4, -0.7, 1.8], "optB88-vdW": [1.81, 1.81, -1.7, 1.5, 3.8], "RPBE": [0.18, 0.18, 13.0, 13.1, 13.1], "log10_prefactor": 17.4}], "SiCl4*": [{"step": "SiCl4* → SiCl4(g)", "rev-vdW-DF2": [0.39, 0.39, 12.2, 12.7, 13.0], "r²SCAN+rVV10": [0.44, 0.44, 11.6, 12.2, 12.6], "optB88-vdW": [0.51, 0.51, 10.9, 11.6, 12.1], "RPBE": [-0.24, 0.0, 13.0, 13.1, 13.1], "log10_prefactor": 16.1}, {"step": "SiCl4* → SiCl3* + Cl*", "rev-vdW-DF2": [-1.49, 0.52, 6.9, 7.8, 8.5], "r²SCAN+rVV10": [-1.73, 0.56, 6.5, 7.5, 8.2], "optB88-vdW": [-1.45, 0.54, 6.6, 7.6, 8.3], "RPBE": [-1.35, 0.79, 4.0, 5.5, 6.5], "bonds_at_the_saddle": "Si–Cl 2.13 Å", "log10_prefactor": 12.4}], "H2*": [{"step": "H2* → H2(g)", "rev-vdW-DF2": [0.05, 0.05, 11.8, 11.7, 11.6], "r²SCAN+rVV10": [0.05, 0.05, 11.8, 11.8, 11.7], "optB88-vdW": [0.07, 0.07, 11.6, 11.5, 11.5], "RPBE": [-0.01, 0.0, 12.4, 12.3, 12.1], "log10_prefactor": 12.2}, {"step": "H2* → 2 H*", "values": "as above"}, {"step": "H2* + Cl* → HCl* + H*", "rev-vdW-DF2": [0.71, 1.12, -1.6, 0.4, 1.7], "r²SCAN+rVV10": [0.7, 1.09, -1.2, 0.6, 1.9], "optB88-vdW": [0.74, 1.23, -2.7, -0.6, 0.9], "RPBE": [0.74, 1.23, -2.6, -0.5, 0.9], "bonds_at_the_saddle": "H–H 1.11 Å, H–Cl 1.52 Å", "log10_prefactor": 10.2}], "CO*": [{"step": "CO* → CO(g)", "values": "as above"}, {"step": "CO* → C* + O*", "rev-vdW-DF2": [0.87, 2.24, -11.6, -7.5, -4.7], "r²SCAN+rVV10": [0.71, 2.41, -13.4, -9.0, -6.0], "optB88-vdW": [0.82, 2.19, -11.1, -7.1, -4.3], "RPBE": [1.08, 2.52, -14.6, -10.0, -6.7], "bonds_at_the_saddle": "C–O 2.20 Å", "log10_prefactor": 12.2}]}, "the_precursor_alone": {"about": "One dose and purge of the precursor on the clean face at 400 °C, in rev-vdW-DF2's simulation.", "gases_given_off_less_taken_up_per_nm2": {"CO(g)": 18, "PtCl2(CO)2(g)": -8.9, "SiCl4(g)": 3.1, "SiCl2(g)": 0.16, "Cl2(g)": 0.02}, "left_on_each_nm2": {"Pt*": 7.8, "Cl*": 5.1}, "one_of_its_routes": "PtCl2(CO)2(g) → Pt* + 2 CO(g) + 2 Cl*", "steps": [{"step": "PtCl2(CO)2(g) → PtCl2(CO)2*", "values": "as above"}, {"step": "PtCl2(CO)2* → Pt(CO)2* + 2 Cl*, with no saddle by assumption", "values": "as above"}, {"step": "Pt(CO)2* → Pt(CO)* + CO*", "values": "as above"}, {"step": "Pt(CO)* → Pt* + CO*", "values": "as above"}, {"step": "CO* → CO(g)", "times": "2", "values": "as above"}]}, "by_thermodynamics": {"about": "Each reactant's most favourable overall reaction by itself or with the film, whatever its rate, among the calculated solids and this network's gases, by rev-vdW-DF2's free energy at 300 °C.", "PtCl2(CO)2": {"reaction": "4 PtSi(s) + PtCl2(CO)2(g) → 5/2 Pt2Si(s) + SiO2(s) + 2 C(s) + 1/2 SiCl4(g)", "electronic energy, and free energy at 200, 300 and 400 °C with each gas at 1 bar, in eV": {"rev-vdW-DF2": [-7.6, -6.58, -6.39, -6.19], "r²SCAN+rVV10": [-8.56, -7.54, -7.35, -7.15], "optB88-vdW": [-7.96, -6.94, -6.74, -6.54], "RPBE": [-6.26, -5.24, -5.05, -4.85]}, "agreement": "The functionals agree on the sign at 300 °C, where they differ by up to 2.30 eV, or 36% of its mean size."}, "SiCl4": "none", "H2": "none"}, "decomposition_in_the_gas": {"method": "Single points in Gaussian bases in our DFT code, on PBE0-D3(BJ) structures, for the single steps that a search with the learned potential OrbMol-v2 found likeliest. Saddles have transition-state theory's rates, and bonds that break without one a ceiling, from rejoining at every collision. The rates are for 10 Pa of the vapour in 100 Pa of N2, and are forward ones alone, so less is lost where the products rejoin. Surfaces, chains and routes of several steps aren't counted, and can be far faster. Against 5 measured rates of silanes' and aluminium alkyls' eliminations at high pressure, the rates were off by a mean factor of 18.1 in ωB97M-V, 19.8 in PBE0-D3(BJ) and 86.0 in r²SCAN-D4. As free-energy barriers, in ωB97M-V, 8 differences between them of over 0.2 eV (0.68 on average) were 29% off, and 100% had the right sign. So ωB97M-V missed our pass mark (tenfold, with differences under 50% off and 85% right in sign). No transition metal's rate was checked, nor the slowing at low pressure. These rates aren't in the simulation.", "PtCl2(CO)2": {"fastest_at_400_°C": "PtCl2(CO)2 → PtCl2(CO) + CO", "log10 of a ceiling on the calculated channels' forward rate per second at 200, 300 and 400 °C": {"ωB97M-V": [-1.7, 0.8, 2.4], "PBE0-D3(BJ)": [-3.1, -0.3, 1.5], "r²SCAN-D4": [-3.8, -0.8, 1.1], "ωB97M(2)": [-2.8, 0.0, 1.8], "CCSD(T)": [-2.1, 0.5, 2.2]}}, "SiCl4": {"fastest_at_400_°C": "SiCl4 → SiCl3 + Cl", "log10 of a ceiling on the calculated channels' forward rate per second at 200, 300 and 400 °C": {"ωB97M-V": [-33.7, -25.2, -19.3], "PBE0-D3(BJ)": [-31.8, -23.6, -18.0], "r²SCAN-D4": [-31.6, -23.5, -17.9], "ωB97M(2)": [-33.3, -24.9, -19.1], "CCSD(T)": [-32.7, -24.4, -18.6]}}, "H2": {"fastest_at_400_°C": "H2 → 2 H", "log10 of a ceiling on the calculated channels' forward rate per second at 200, 300 and 400 °C": {"ωB97M-V": [-39.8, -31.6, -25.8], "PBE0-D3(BJ)": [-38.0, -30.1, -24.5], "r²SCAN-D4": [-39.4, -31.3, -25.6], "ωB97M(2)": [-39.8, -31.6, -25.8], "CCSD(T)": [-40.2, -31.9, -26.1]}}}}, "simulated_growth": {"about": "Simulated every 25 °C. Growth is the metal's atoms a nm² in the last cycle, and counts from 0.15. It's unlimited, as in chemical vapour deposition, if it's over 30 or if a dose of the precursor by itself still deposits over a quarter as much after 200 to 1,900 s of it, on the shared steps, which lack any traps or routes that this cycle's add. That deposit may then still be changing, by tenfold or more. What one reactant deposits otherwise is named at about that share, and etching is a net loss of the metal. Such rates assume an endless supply of gas. Self-limited growth needn't be saturated, since the cycle may clear the residues that stop a reactant by itself. A window is where growth is self-limited, the metal's share of the deposit is within 9 at.% of the film's, the precursor doesn't go on depositing with its residues, and no foreign solid is named. One is named only if it's favoured at the end of every dose (in unlimited growth, of the precursor's), among the elements and the incomplete set of compounds, nearly all binary, that were calculated. The face also has to hold over one atom a nm² of each of its foreign elements, even if only in whole ligands, so a solid may be favoured within a window too. Of several, the one that gains most for each of its atoms is named, though another may be more stable. All four functionals put every checked deposition from a halide, a carbonyl or RuO4 too far uphill, by about half of its enthalpy's mean size, so a lack of growth, or etching, may be false even where they agree.", "doubt": "Any metal from the precursor by itself grows at this compound face's rates, though it would soon cover the face, so such growth may be false. The precursor's carbon has no sink in the model's main runs, so any that stays shuts the face, and limits the growth by assumption. A lack of deposition by the precursor alone, or a window's upper end, is therefore no sign that it's stable. In the other limit, if its carbon can also become graphite with no barrier, which may be too easy, the precursor alone first goes on depositing at 450 °C in rev-vdW-DF2. Only bare C atoms and chains become graphite, so any other fragments can jam the face, and delay that by over 100 K. Near or below the simulated amounts of Pt*, DFT's layers rebuild the face or react, so their saturation is unsure, and a real face may go on reacting.", "rev-vdW-DF2": {"outcomes": {"50 to 275 °C": "no growth of PtSi", "300 to 350 °C": "self-limited growth, off the film's composition", "375 °C": "no growth of PtSi", "400 to 425 °C": "self-limited growth, off the film's composition", "450 to 650 °C": "unlimited growth, off the film's composition"}, "°C": [100, 150, 200, 250, 300, 350, 400], "Pt in a cycle": [0, 0, 0.0085, 0.019, 0.21, 0.23, 0.2], "Si in a cycle": [0, 0, 0, 0.0093, 0.036, 0, 0], "Pt from the precursor alone, with no sink for its carbon": [0, 0, 0, 0, 0, 0, 0.042], "Pt from the precursor alone, if its residues can form solids, and its carbon graphite, with no barrier": [0, 0, 0, 0, 0, 0, 0.042], "still_changing_in_the_last_cycle": "200 °C", "C left in broken ligands by its first dose": [0, 0, 0, 0, 0, 0, 0], "at_275_°C_where_the_cycles_give_no_growth": {"left_on_each_nm2": {"Pt*": 8.7, "Cl*": 5.1, "H*": 4.0}, "most_limiting_step": "Cl* + H* → HCl*, in the dose and purge of PtCl2(CO)2. Its barrier on the bare face is 2.08 eV. Made ten times faster both ways, it raises the growth a few cycles later from 0.043 to 0.17, the most of 20 tried that pile up no residue. Over the last 20 of 200 more cycles the mean growth is 0.6 with that haste, and 0.11 without."}}, "r²SCAN+rVV10": {"outcomes": {"50 to 350 °C": "no growth of PtSi", "375 to 450 °C": "self-limited growth, off the film's composition", "475 to 650 °C": "unlimited growth, off the film's composition"}, "°C": [100, 150, 200, 250, 300, 350, 400], "Pt in a cycle": [0, 0, 0.0065, 0, 0.0085, 0.051, 0.26], "Si in a cycle": [0, 0, 0, 0, 0, 0.026, 0.033], "Pt from the precursor alone, with no sink for its carbon": [0, 0, 0, 0, 0, 0, 0], "Pt from the precursor alone, if its residues can form solids, and its carbon graphite, with no barrier": [0, 0, 0, 0, 0, 0, 0], "where_the_film_loses_almost_only_Si,_which_can't_last": "50 °C", "C left in broken ligands by its first dose": [0, 0, 0, 0, 0, 0, 0], "at_350_°C_where_the_cycles_give_no_growth": {"left_on_each_nm2": {"Pt*": 7.6, "Cl*": 5.1, "H*": 4.2}, "most_limiting_step": "Cl* + H* → HCl*, in the dose and purge of PtCl2(CO)2. Its barrier on the bare face is 2.40 eV. Made ten times faster both ways, it raises the growth a few cycles later from 0.051 to 0.16, the most of 17 tried that pile up no residue. Over the last 20 of 200 more cycles the mean growth is 0.49 with that haste, and 0.085 without."}}, "optB88-vdW": {"outcomes": {"50 to 300 °C": "no growth of PtSi", "325 to 400 °C": "self-limited growth, off the film's composition", "425 to 650 °C": "unlimited growth, off the film's composition"}, "°C": [100, 150, 200, 250, 300, 350, 400], "Pt in a cycle": [0, 0, 0, 0.0096, 0.098, 0.27], "Si in a cycle": [0, 0, 0, 0, 0.049, 0.024, 0], "Pt from the precursor alone, with no sink for its carbon": [0, 0, 0, 0, 0, -0.011, 0.03], "Pt from the precursor alone, if its residues can form solids, and its carbon graphite, with no barrier": [0, 0, 0, 0, 0, -0.011, 0.03], "still_changing_in_the_last_cycle": "200 °C", "C left in broken ligands by its first dose": [0, 0, 0, 0, 0, 0, 0], "at_300_°C_where_the_cycles_give_no_growth": {"left_on_each_nm2": {"Pt*": 7.8, "Cl*": 5.1, "H*": 3.4}, "most_limiting_step": "Cl* + H* → HCl*, in the dose and purge of PtCl2(CO)2. Its barrier on the bare face is 2.12 eV. Made ten times faster both ways, it raises the growth a few cycles later from 0.098 to 0.32, the most of 17 tried that pile up no residue. Over the last 20 of 200 more cycles the mean growth is 0.66 with that haste, and 0.12 without."}}, "RPBE": {"outcomes": {"50 to 300 °C": "no growth of PtSi", "325 to 375 °C": "self-limited growth, off the film's composition", "400 °C": "no growth of PtSi", "425 to 525 °C": "self-limited growth, off the film's composition", "550 to 650 °C": "unlimited growth, off the film's composition"}, "°C": [100, 150, 200, 250, 300, 350, 400], "Pt in a cycle": [0, 0, 0, 0, 0, 0.22, 0.13], "Si in a cycle": [-0.0091, 0, 0, 0, 0, 0, 0], "Pt from the precursor alone, with no sink for its carbon": [0, 0, 0, 0, 0, 0, 0], "Pt from the precursor alone, if its residues can form solids, and its carbon graphite, with no barrier": [0, 0, 0, 0, 0, 0, 0], "where_the_film_loses_almost_only_Si,_which_can't_last": "75 to 100 °C", "C left in broken ligands by its first dose": [0, 0, 0, 0, 0, 0, 0], "at_300_°C_where_the_cycles_give_no_growth": {"left_on_each_nm2": {"Pt*": 8.6, "Pt(CO)*": 3.6, "H*": 3.3, "Cl*": 2.0}, "most_limiting_step": "The face is still slowly filling with Cl, of which the doses remove less than they bring."}}, "rev-vdW-DF2, if every adsorbate crowds every other": {"50 to 425 °C": "no growth of PtSi", "450 to 650 °C": "unlimited growth, off the film's composition"}, "rev-vdW-DF2, if a metal atom can join or leave the film with one halogen, as at a kink": {"50 to 275 °C": "no growth of PtSi", "300 to 350 °C": "self-limited growth, off the film's composition", "375 °C": "no growth of PtSi", "400 to 425 °C": "self-limited growth, off the film's composition", "450 to 650 °C": "unlimited growth, off the film's composition"}}, "one_simulated_cycle": {"about": "Cycle 100 of rev-vdW-DF2's simulation at 350 °C, on each nm². Only the largest amounts are given.", "doses": [{"dose": "PtCl2(CO)2", "gases_given_off_less_taken_up": {"CO(g)": 0.46, "HCl(g)": 0.41, "PtCl2(CO)2(g)": -0.23, "H2(g)": 0.014}, "left_after_its_purge": {"Pt*": 13, "Cl*": 5.1}, "change_in_solids": {"Pt(s)": 0.23}}, {"dose": "SiCl4", "gases_given_off_less_taken_up": {"HCl(g)": 0.011}, "left_after_its_purge": {"Pt*": 13, "Cl*": 5.1}, "change_in_solids": {}}, {"dose": "H2", "gases_given_off_less_taken_up": {"H2(g)": -0.25, "HCl(g)": 0.049}, "left_after_its_purge": {"Pt*": 13, "Cl*": 5.0, "H*": 0.45}, "change_in_solids": {}}]}, "simulated_window_up_to_400_°C": {"rev-vdW-DF2": "none", "r²SCAN+rVV10": "none", "optB88-vdW": "none", "RPBE": "none", "agreement": "No functional has one.", "rev-vdW-DF2, if every adsorbate crowds every other": "none", "rev-vdW-DF2, if a metal atom can join or leave the film with one halogen, as at a kink": "none", "self-limited growth, without the window's other conditions": {"rev-vdW-DF2": "300 to 350 and 400 °C", "r²SCAN+rVV10": "375 to 400 °C", "optB88-vdW": "325 to 400 °C", "RPBE": "325 to 375 °C"}}}